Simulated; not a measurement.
{"formula": "C20H14N2O2", "space_group": "P-1", "property": "point defect", "of": {"defect": "S on O's site", "site": ["O", "2i", 0.4129, 0.4714, 0.7319]}, "method": {"name": "r²SCAN+rVV10 supercell at one k-point, searched from several starting structures in PBEsol, relaxed in VASP, given its energies by single points in our DFT code, corrected for its size, and set against HSE06's band edges", "program": "VASP 6.6.1 for the supercells' structures, with our DFT code for their energies, our DFT code for the band edges and the permittivity, and pydefect 0.10.1 for the correction", "known_error": "This sort of defect wasn't checked systematically, but donors' levels deeper than 0.1 eV were 0.4 eV from measured ones on average, and anion vacancies' 0.6 eV; formation energies were 0.5 eV off for Schottky and Frenkel pairs, nearly all in halides, and a like calculation of neutral oxygen vacancies was 0.8 eV off. All those tests but the oxygen vacancies' had VASP's energies for the supercells, and not our DFT code's. The cells weren't relaxed again in our DFT code, which would usually change the energies only slightly."}, "notes": ["Charges from +2 to −2 were calculated, in a supercell of 152 atoms whose images lie 9.7 Å apart. There, at one mean-value k-point, away from Γ, VASP relaxed 15 defect structures with PBEsol, and then, with r²SCAN+rVV10, the best at each charge that the defect held. A relaxation stops, often at its first step in the second functional, once it is predicted to gain under 4 meV more in the first or 8 meV in the second, and that gain is counted. One that runs out of steps may have up to 50 meV left. The size correction (after Kumagai and Oba) uses a static permittivity of 2.7 to 4.7 by axis. Of two sites it is on the one that is lowest at a charge of 0, by 0.01 eV in PBEsol. Its other charges were started only there, and on another site its levels may differ."], "caution": "Some of these results are doubtful; see the notes after them.", "structure": {"cell": {"a": 5.79, "b": 8.641, "c": 14.872, "alpha": 74.18, "beta": 80.84, "gamma": 81.81}, "sites": [["C", "2i", 0.0065, 0.2433, 0.3173], ["C", "2i", 0.0254, 0.8387, 0.7533], ["C", "2i", 0.0552, 0.7647, 0.5233], ["C", "2i", 0.0635, 0.0219, 0.8786], ["C", "2i", 0.0952, 0.2975, 0.6312], ["C", "2i", 0.1114, 0.778, 0.358], ["C", "2i", 0.1157, 0.505, 0.1361], ["C", "2i", 0.1424, 0.0494, 0.1144], ["C", "2i", 0.148, 0.3171, 0.465], ["C", "2i", 0.1588, 0.1403, 0.1761], ["C", "2i", 0.173, 0.361, 0.3027], ["C", "2i", 0.1853, 0.8109, 0.4336], ["C", "2i", 0.1838, 0.6095, 0.0504], ["C", "2i", 0.2246, 0.3434, 0.5443], ["C", "2i", 0.2288, 0.9181, 0.7445], ["C", "2i", 0.251, 0.4678, 0.2112], ["C", "2i", 0.2479, 1.005, 0.8093], ["C", "2i", 0.3926, 0.6803, 0.0374], ["C", "2i", 0.4557, 0.548, 0.1982], ["C", "2i", 0.4736, 0.3493, 0.8894], ["H", "2i", 0.0478, 0.5481, 0.8533], ["H", "2i", 0.0757, 0.095, 0.9261], ["H", "2i", 0.0748, 0.6371, -0.0059], ["H", "2i", 0.1509, 0.3216, 0.6918], ["H", "2i", 0.2103, 0.8127, 0.2886], ["H", "2i", 0.2901, 0.0308, 0.0623], ["H", "2i", 0.3198, 0.1931, 0.1723], ["H", "2i", 0.3393, 0.8742, 0.4252], ["H", "2i", 0.3132, 0.293, 0.8974], ["H", "2i", 0.3393, 0.8782, 0.6265], ["H", "2i", 0.3814, 0.4043, 0.5348], ["H", "2i", 0.4048, 0.0656, 0.8002], ["H", "2i", 0.4481, 0.7608, 0.9699], ["H", "2i", 0.5105, 0.5276, 0.6731], ["O", "2i", 0.4129, 0.4714, 0.7319], ["O", "2i", 0.4048, 0.9165, 0.674], ["N", "2i", 0.1132, 0.805, 0.5981], ["N", "2i", 0.2521, 0.3814, 0.3771]], "relaxed_in": "r²SCAN+rVV10", "starting_structure": "a measured one from the Crystallography Open Database"}, "values": {"host_band_gap_eV": 2.61, "stable_charges": [0], "transition_levels": [], "formation_energy_with_fermi_level_at_valence_band_top_eV": {"+1": 0.63, "0": 0.47}, "formation_energy_with_fermi_level_in_mid_gap_eV": 0.47, "growth_for_these_energies": {"chemical_potentials_from_elements_at_0_K_eV": {"S": -0.45, "O": -2.56}, "in_equilibrium_with": ["the phases into which the crystal would decompose, in its place", "elemental C", "solid CH₄ from the Materials Project", "solid NH₃·H₂O", "solid H₂O from the Materials Project", "solid (NH₄)₂S from OQMD"]}}, "ground_state": {"method": "r²SCAN+rVV10", "program": "our DFT code", "energy_above_hull_meV_per_atom": 206, "magnetic_order": "none"}, "notes_on_the_results": {"notes": ["Aligned by the mean electrostatic potential, HSE06's valence-band top lies 0.30 eV below r²SCAN+rVV10's, and its conduction-band bottom 0.35 eV above r²SCAN+rVV10's, whose gap is 1.97 eV with the supercell's settings. Unless it is said below, a deep level stays put while those edges move, so its depth changes by that edge's shift.", "The formation energies and levels are from single points in our DFT code with r²SCAN+rVV10, at the same k-point, on the structures that VASP relaxed: the perfect cell's and the defect's at charges of +1 and 0. The elements' energies are our DFT code's too, as the chemical potentials are. The structures, the spins and the orbitals that decide which states count are VASP's. So are r²SCAN's own gap and band edges above.", "The defect is neutral at every Fermi level, with no level in the gap. No positive state was found to be stable in the gap (though the crossing (+1/0) lies only 0.16 eV inside the valence band).", "At a charge of 0, it has 1 C at 1.72 Å and 1 H at 1.82 Å, where O had 1 H at 1.00 Å and 1 C at 1.34 Å, and lies 0.3 Å off the site, and one H atom has moved 0.7 Å away from the defect's site.", "By these energies the crystal can't form from H₂, N₂ and O₂ at 1000 K and 1 bar (−0.71 eV for H, −1.03 eV for N and −1.10 eV for O), so, of the growths that its competing phases allow, the one that needs the least of those gases is taken, whether or not it is the best. These energies put the crystal 206 meV per atom above its competing phases of other formulas, so it is taken as level with them, which narrows the chemical potentials' range or fixes them.", "No growth is in equilibrium with so unstable a crystal. Its own atoms' chemical potentials are on average 0.21 eV higher than those that are used, and one element's may be many times that, which would shift the formation energies, but not the levels. The supercell's shape and volume were held, and the strain around this S reaches its images, so the formation energies may be too high or too low.", "At a charge of +1, where it isn't stable, the last carriers may be the band's own, which only so small a cell holds near the defect. An electron that might trap itself beside it wasn't sought. Only the nearest neighbours are listed, so longer bonds may be left out. HSE06 often makes so wide a gap too narrow, by a few tenths of an eV or, in the widest, by over 2 eV, so levels may lie further from one edge or both than is given, and one just inside the true gap may be missed. The edges' error also passes into the formation energies of charged states, and of those with a shallow or localised carrier.", "The remaining notes are on the crystal's structure and ground state.", "In our tests on crystals of molecules, so narrow a gap in r²SCAN+rVV10 was typically 25 to 40% narrower than HSE06's, which may itself be too narrow."]}, "run_times": {"this_property": ["Our DFT code, r²SCAN single point, 2 runs (76 atoms): 13 s (18 k-points) and 25 s (64 k-points) on 16 vCPUs (Intel Xeon).", "Our DFT code, r²SCAN single point with band energies, 3 runs (76 atoms): from 19 s (30 k-points, bands at 4 k-points) to 38 s (18 k-points, bands at 70 k-points) on 16 vCPUs (Intel Xeon), summing to 79 s.", "Our DFT code, HSE06 single point with band energies (76 atoms, 18 k-points, bands at 4 k-points): 6.3 min on 32 vCPUs (Intel Xeon).", "Our DFT code, r²SCAN DFPT Γ-point phonons, permittivity and Born charges with their ground state (76 atoms, 24 k-points, further k-points of its own for the field's response): 4.9 min on 16 vCPUs (Intel Xeon).", "pydefect, finite-size charge corrections, 12 runs: 2 to 3 s each on 4 vCPUs, summing to 26 s.", "Our DFT code, r²SCAN+rVV10 single point, 3 runs (152 atoms, 1 k-point): from 69 s to 1.9 min (spin-polarised, charged cell) on 4 vCPUs (Intel Xeon), summing to 4.3 min.", "Our DFT code, r²SCAN+rVV10 single point with band energies (76 atoms, 30 k-points, bands at 4 k-points): 3.7 min on 4 vCPUs (Intel Xeon).", "Its runs, timed or not, include those on the perfect crystal, and any on an element, but not those behind its hull of competing phases."]}}